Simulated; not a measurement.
{"formula": "NaLiCr2N4", "space_group": "I-4", "property": "relaxed structure and formation energy", "method": {"name": "r²SCAN", "program": "dft", "known_error": "On magnetic metals in our tests, it missed measured formation enthalpies by 0.08 eV per atom and volumes by 2% on average. Its competing phases and elements may have used any of our builds. Put on one zero, their energies agreed within 0.13 meV per atom in nine of ten, but about one magnetic run in fifty ended in another state."}, "notes": ["A learned potential took the relaxation's first steps, and DFT finished it. No distortion of lower symmetry was looked for, except any that an order of spins or orbitals brings, so the crystal may be unstable against one.", "The hull is built from a list of measured and predicted phases of these elements, in the same method. Most of those were relaxed by a learned potential and then loosely by DFT, which in a few left the potential's cell as it was.", "In our tests the cohesive energies of 22 transition metals missed by 0.4 eV per atom on average, and a compound carries its elements' errors in proportion.", "The states at the Fermi level are averaged over about 0.1 eV.", "A label such as Cr1 counts that element's sites, in the structure's order.", "The formation energy is relative to bcc Na, bcc Li, antiferromagnetic bcc Cr and N₂ molecules.", "Our list of phases has no other structure of this formula, so none was compared.", "r²SCAN can give a metal moments that are too large, or that the real one lacks, and can choose the wrong order."], "caution": "Some of these results are doubtful; see the notes after them.", "values": {"formation_energy_eV_per_atom": -0.518, "energy_above_hull_meV_per_atom": 127, "cohesive_energy_eV_per_atom": 4.12, "band_gap_eV": 0.0, "states_at_fermi_level_per_eV_per_atom": 0.29, "unenhanced_sommerfeld_coefficient_mJ_per_K2_per_mol_of_atoms": 0.68, "density_g_per_cm3": 3.26, "volume_Å3_per_atom": 12.1, "magnetic_order": "ferromagnetic", "kind_of_order_is_decided_in_this_method": true, "net_moment_μB_per_formula_unit": 2.0, "dimensions_of_bonding": 3, "is_polar": false, "nearest_neighbours_Å": {"Cr–N": 1.77, "Li–N": 2.24, "Na–N": 2.34}, "neighbours": {"Na": "4 N at 2.34 Å [NaN₄ tetrahedron, angles 102 to 125°]", "Li": "4 N at 2.24 Å [LiN₄, with angles of 101 and 129°]", "Cr1": "4 N at 1.77 Å [CrN₄ tetrahedron, angles 105 to 112°]", "Cr2": "4 N at 1.77 Å [CrN₄ tetrahedron]", "N": "2 Cr at 1.77 Å (128° apart), 1 Li at 2.24 Å and 1 Na at 2.34 Å"}, "shortest_distances_of_other_pairs_Å": {"Na–Li": 3.18, "Na–Cr": 3.18, "Li–Cr": 3.18, "Cr–Cr": 3.18}, "lowest_mixture_of_other_formulas": [{"formula": "Na4Cr2N5", "space_group": "P2_1/c", "share_of_atoms": 0.344, "formation_energy_eV_per_atom": -0.51, "structure_is_from": "our own calculations"}, {"formula": "CrN", "space_group": "Fm-3m", "share_of_atoms": 0.333, "formation_energy_eV_per_atom": -0.862, "structure_is_from": "the Materials Project"}, {"formula": "Li6CrN4", "space_group": "P4_2/nmc", "share_of_atoms": 0.229, "formation_energy_eV_per_atom": -0.79, "structure_is_from": "the Materials Project"}, {"formula": "N2", "space_group": "Pa-3", "share_of_atoms": 0.094, "formation_energy_eV_per_atom": -0.016, "structure_is_from": "the Materials Project"}], "energy_above_that_mixture_meV_per_atom": 127}, "structure": {"cell": {"a": 4.857, "c": 8.211}, "sites": [["Na", "2a", 0, 0, 0], ["Li", "2c", 0, 0.5, 0.25], ["Cr", "2b", 0, 0, 0.5], ["Cr", "2d", 0, 0.5, 0.75], ["N", "8g", 0.16, 0.2405, 0.6316]], "relaxed_in": "r²SCAN", "before_relaxation": {"source": "a calculated one from the Open Quantum Materials Database", "space_group": "I-4", "cell": {"a": 4.877, "c": 8.096}, "sites": [["Na", "2a", 0, 0, 0], ["Li", "2c", 0, 0.5, 0.25], ["Cr", "2b", 0, 0, 0.5], ["Cr", "2d", 0, 0.5, 0.75], ["N", "8g", 0.1658, 0.2379, 0.6332]]}}, "notes_on_the_results": {"notes": ["Through its 4 N, Na shares corners with 4 Li and 8 Cr. Through its 4 N, Li shares corners with 4 Na and 8 Cr. Through its 4 N, each Cr shares corners with 4 Na, 4 Li and 4 Cr (Cr–N–Cr 128°).", "The Cr ions lie on a symmetry axis and, by a rough count from the net moment, may have their d level partly filled, and no run started from a Jahn–Teller distortion that alternates from ion to ion. So r²SCAN could have missed a gap that needs such a distortion, or an order of the orbitals or charges.", "It has no gap, as the valence and conduction bands overlap, by at least 0.51 eV.", "Without a U, r²SCAN may turn an insulating nitride with moments into a metal: in our tests HSE06 opened a gap of over 0.3 eV in 12 of 40 such metals."]}, "run_times": {"relaxation_and_ground_state": ["The learned potential PET-OMat, first guess at the structure, which DFT may not use (8 atoms): 13 s on 4 vCPUs (AMD EPYC).", "r²SCAN single point, 9 runs (8 atoms): from 6 s (300 k-points, light settings) to 18 s (432 k-points, spin-polarised, light settings) on 4 vCPUs (Intel Xeon), summing to 1.8 min.", "r²SCAN single point, 12 runs (spin-polarised): from 11 s (16 atoms, 150 k-points, light settings) to 65 s (32 atoms, 108 k-points, light settings) on 16 vCPUs (Intel Xeon), summing to 5.5 min.", "r²SCAN relaxation, 2 runs (spin-polarised, 6 steps): 12 s (8 atoms, 432 k-points) and 41 s (16 atoms, 224 k-points) on 16 vCPUs (Intel Xeon).", "r²SCAN single point with band energies, 5 runs (8 atoms, 864 k-points, spin-polarised): from 9 s (bands at 25 k-points) to 71 s (bands at 294 k-points) on 16 vCPUs (Intel Xeon), summing to 2.7 min.", "Together these used 2.6 vCPU-hours."]}}